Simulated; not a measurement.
{"formula": "Ta4Ir5Zn", "space_group": "P4/mmm", "property": "Bader charges", "method": {"name": "r²SCAN, with Bader's analysis of the density", "program": "our DFT code", "known_error": "In our tests on over 100 crystals, our DFT code's and VASP's mean charges of an element differed by 0.01 e in the median, and by about 0.3 e at most, in perchlorates, where our DFT code's match a calculation with all the electrons."}, "notes": ["Sites are numbered by element in the order of the structure's list, and are given only where an element's atoms differ by 0.05 e or more.", "A Bader charge is not an oxidation state: in a salt it's usually smaller, and in an alloy it also counts how the atoms share the space.", "Our own script averages the atoms' charges, and gives any maximum of the density on a bond between two like atoms of a non-metal or metalloid to those atoms.", "Electrons between the atoms, as in an electride, count as an atom's unless the density has a maximum there.", "The values leave out spin–orbit coupling."], "structure": {"cell": {"a": 2.894, "c": 18.404}, "sites": [["Ta", "2g", 0, 0, 0.1034], ["Ta", "2g", 0, 0, 0.3113], ["Ir", "1c", 0.5, 0.5, 0], ["Ir", "2h", 0.5, 0.5, 0.2071], ["Ir", "2h", 0.5, 0.5, 0.4088], ["Zn", "1b", 0, 0, 0.5]], "relaxed_in": "r²SCAN", "starting_structure": "a calculated one from the Alexandria database"}, "values": {"mean_charges_e": {"Ta": 1.37, "Ir": -1.2, "Zn": 0.53}, "charges_of_unlike_sites_e": {"Ta1": 1.32, "Ta2": 1.42, "Ir1": -1.33, "Ir2": -1.32, "Ir3": -1.02}, "mean_basin_volumes_Å3": {"Ta": 12.6, "Ir": 18.7, "Zn": 10.1}}, "ground_state": {"method": "r²SCAN", "program": "our DFT code", "energy_above_hull_meV_per_atom": 54, "magnetic_order": "none"}, "run_times": {"this_property": ["Our DFT code, r²SCAN single point with Bader charges (10 atoms, 576 k-points): 31 s on 4 vCPUs (AMD EPYC)."]}}